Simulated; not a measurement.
{"formula": "Ag4Au2Sn3", "space_group": "C2/m", "property": "optical response and colour of a metal", "method": {"name": "r²SCAN", "program": "dft", "known_error": "In our tests on 21 metals, its reflectance near 633 nm missed the measured one by 4 percentage points in the median, but by 19 to 28 in copper, TiN and AuAl₂, and in an earlier test by 38 in VN."}, "notes": ["The spectrum is that of independent particles, without local fields or spin–orbit coupling. The free electrons' damping isn't calculated, but taken as 0.1 eV. The transitions between bands are smeared by 0.1 eV, and their lifetimes, which would smooth peaks and dips, are left out.", "A reflectance is a flat surface's at normal incidence, and the colour is that of its mirror reflection in daylight. They and ε are means over polarisations. The film is free-standing and has that mean ε, and the sunlight is AM1.5G. The sphere is far smaller than the wavelength, and a value for a range is a mean over photon energy.", "r²SCAN puts the filled d bands of Ag and Au too high, so any transitions from them begin too low, in a true metal by some tenths of an eV.", "The lowest plasmon is taken as the first energy at which ε₁ rises through zero with an ε₂ under 2, or under 5 if that zero is sharp. The strongest peak of energy loss can lie far higher. Over 8 eV ε₁ often grazes zero, so the plasmon can be many eV wide, and another zero could have counted. Its energy hasn't been tested against measurement."], "values": {"unscreened_plasma_energy_of_free_electrons_eV": 5.74, "least_unscreened_plasma_energy_over_polarisations_eV": 5.28, "polarisation_of_plasmon_and_onset": "in the direction in which the crystal conducts best", "lowest_plasmon_eV": 10.37, "interband_onset_eV": null, "reflectance_percent": {"450 nm": 65, "550 nm": 66, "633 nm": 67, "650 nm": 67}, "permittivity_at_633_nm": {"ε1": -12, "ε2": 22}, "interband_ε2": {"0.5 eV": 83, "0.75 eV": 57, "1 eV": 36, "1.25 eV": 25, "1.5 eV": 24, "2 eV": 21, "3 eV": 11, "5 eV": 4.1}, "plasmonic_quality_−ε1/ε2_at_633_nm": 0.55, "colour_CIELAB": {"L*": 85, "a*": 1, "b*": 1, "C*": 1}, "sunlight_absorbed_by_an_opaque_piece_percent": 30, "daylight_through_a_10_nm_film_percent": 22, "width_of_hyperbolic_range_eV": 0.0, "absorption_of_a_small_sphere_in_water_um2_per_um3": {"400 to 700 nm": 15, "700 to 1350 nm": 4.2}, "mean_interband_ε2_from_800_to_2500_nm": 42}, "structure": {"cell": {"a": 8.443, "b": 4.789, "c": 10.118, "beta": 113.03}, "sites": [["Ag", "4i", 0.0952, 0, 0.7581], ["Ag", "4i", 0.3614, 0, 0.0613], ["Au", "4i", 0.2901, 0, 0.3309], ["Sn", "2a", 0, 0, 0], ["Sn", "4i", 0.3574, 0, 0.6285]], "relaxed_in": "r²SCAN", "starting_structure": "a calculated one from the Alexandria database"}, "ground_state": {"method": "r²SCAN", "program": "dft", "energy_above_hull_meV_per_atom": 48, "magnetic_order": "none"}, "notes_on_the_results": {"notes": ["The free electrons' plasma energy is 5.74 eV (6.3 along b, 5.6 nearly perpendicular to the bc plane and 5.3 at 3° from c). The plasmon is given for light polarised in the direction in which the crystal conducts best. With the transitions between bands, the lowest plasmon lies at 10.37 eV, where that polarisation's ε₁ rises through zero and ε₂, with the free electrons' part, is 1.6.", "For light polarised in the direction in which the crystal conducts best, the ε₂ of the transitions between bands is already over 1 at 0.3 eV, the lowest energy that is looked at, so no onset is given. A clear window, in which it stays under 1 just above the plasmon, is looked for only where the plasmon lies under 5 eV.", "At 633 nm, depending on the polarisation, the reflectance runs from 61 to 71%, a contrast of 10 points.", "The absorption of a small sphere of it in water has no strong, clear peak between 0.5 and 5 eV, but rises to 125 μm² per μm³ by 5 eV. The sphere's plasmon needs ε₁ near −3.5 and a small ε₂.", "The remaining notes are on the crystal's structure and ground state.", "The crystal's relaxation began in space group P-1 with 9 atoms in the primitive cell, and ended within 0.03 Å of the higher symmetry of space group C2/m."]}, "run_times": {"this_property": ["r²SCAN single point with independent-particle optics (9 atoms, 360 k-points, 180-point k-mesh for the optics, 133 bands, k·p interpolation between the k-points): 62 s on 16 vCPUs (AMD EPYC)."]}}